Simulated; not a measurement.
{"series": "N as an interstitial at the interfaces of NiSi (MnP type)", "what_changes": "the other material or the faces that meet", "about": "These values are gathered from the members' own records, and the series may have further members that aren't given here. A pair of members is compared in the methods that have both. The methods disagree on it if two put it in opposite orders, each by more than any stated margin, and it's otherwise too close to tell if one is within that margin. Signs are counted likewise. A percentage is null where the mean size is within the margin. Agreement between methods doesn't show that they're right.", "quantities": [{"quantity": "segregation energy, in eV: the guest's lowest form at the interface less its lowest in the bulk, so negative where it's bound", "methods_and_checks": [{"for": ["coincidence interface of Pnma NiSi(010) with two sheets of graphene"], "about": "r²SCAN+rVV10 relaxations, from a learned potential's search, with the other methods as single points on those structures, scaled to their own lattices. They're at 0 K, with one guest in a small periodic cell. A guest is kept to its named sort of site, in the bulk too, though it may prefer another. In our tests on 6 cases at interfaces, twice the area moved the lowest segregation energy by 0.04 eV on average (8% of the mean size, and at most 0.11 eV), and the change in the work of separation by 0.07 eV on average (8% of the mean size, and at most 0.18 eV). Harder searches on other potentials found a form over 0.05 eV lower, in the bulk or at the interface, in none of 20 random cases, and on the faces in 4 of 20. None of those tests had a compound wire or SiO2. An added guest in a conducting compound has many forms. Too few measurements could be compared to pass or fail our segregation energies at interfaces. Against the only one, a loosely measured enthalpy at Al's interface with Al₂O₃, r²SCAN bound the guest too weakly, by 57% of the measured size."}, {"for": ["coincidence interface of Pnma NiSi(010) with Ta-terminated WC-type TaN(0001)"], "about": "r²SCAN relaxations, from a learned potential's search, with the other methods as single points on those structures, scaled to their own lattices. They're at 0 K, with one guest in a small periodic cell. A guest is kept to its named sort of site, in the bulk too, though it may prefer another. In our tests on 6 cases at interfaces, twice the area moved the lowest segregation energy by 0.04 eV on average (8% of the mean size, and at most 0.11 eV), and the change in the work of separation by 0.07 eV on average (8% of the mean size, and at most 0.18 eV). Harder searches on other potentials found a form over 0.05 eV lower, in the bulk or at the interface, in none of 20 random cases, and on the faces in 4 of 20. None of those tests had a compound wire or SiO2. An added guest in a conducting compound has many forms. Too few measurements could be compared to pass or fail our segregation energies at interfaces. Against the only one, a loosely measured enthalpy at Al's interface with Al₂O₃, r²SCAN bound the guest too weakly, by 57% of the measured size."}], "members": [{"member": "coincidence interface of Pnma NiSi(010) with two sheets of graphene", "r²SCAN+rVV10": -3.02, "rev-vdW-DF2": -2.79, "RPBE+D4": -3.14}, {"member": "coincidence interface of Pnma NiSi(010) with Ta-terminated WC-type TaN(0001)", "r²SCAN": -3.0, "PBEsol": -2.97, "RPBE": -2.93}]}, {"quantity": "change in the ideal work of separation, in eV for each guest, when the interface is parted into two free faces, with the guest on the face of the wire", "methods_and_checks": [{"for": ["coincidence interface of Pnma NiSi(010) with two sheets of graphene"], "about": "r²SCAN+rVV10 relaxations, from a learned potential's search, with the other methods as single points on those structures, scaled to their own lattices. They're at 0 K, with one guest in a small periodic cell. A guest is kept to its named sort of site, in the bulk too, though it may prefer another. In our tests on 6 cases at interfaces, twice the area moved the lowest segregation energy by 0.04 eV on average (8% of the mean size, and at most 0.11 eV), and the change in the work of separation by 0.07 eV on average (8% of the mean size, and at most 0.18 eV). Harder searches on other potentials found a form over 0.05 eV lower, in the bulk or at the interface, in none of 20 random cases, and on the faces in 4 of 20. None of those tests had a compound wire or SiO2. An added guest in a conducting compound has many forms. This sort missed its lab check, of the sign of a guest's effect on adhesion. With the guest in the lowest form that counted on either face, r²SCAN (in some cases r²SCAN+rVV10) had the right sign in 12 of 13 cases where it lowers a measured adhesion, and in 6 of 11 where it raises one (3 of 11 before we found values on oxides' faces unsound, and stopped counting them). With the guest kept on the wire's face those were 9 of 13 and 9 of 11. Most of the measurements are loose, and a bare face can be far more reactive than a real one."}, {"for": ["coincidence interface of Pnma NiSi(010) with Ta-terminated WC-type TaN(0001)"], "about": "r²SCAN relaxations, from a learned potential's search, with the other methods as single points on those structures, scaled to their own lattices. They're at 0 K, with one guest in a small periodic cell. A guest is kept to its named sort of site, in the bulk too, though it may prefer another. In our tests on 6 cases at interfaces, twice the area moved the lowest segregation energy by 0.04 eV on average (8% of the mean size, and at most 0.11 eV), and the change in the work of separation by 0.07 eV on average (8% of the mean size, and at most 0.18 eV). Harder searches on other potentials found a form over 0.05 eV lower, in the bulk or at the interface, in none of 20 random cases, and on the faces in 4 of 20. None of those tests had a compound wire or SiO2. An added guest in a conducting compound has many forms. This sort missed its lab check, of the sign of a guest's effect on adhesion. With the guest in the lowest form that counted on either face, r²SCAN (in some cases r²SCAN+rVV10) had the right sign in 12 of 13 cases where it lowers a measured adhesion, and in 6 of 11 where it raises one (3 of 11 before we found values on oxides' faces unsound, and stopped counting them). With the guest kept on the wire's face those were 9 of 13 and 9 of 11. Most of the measurements are loose, and a bare face can be far more reactive than a real one."}], "members": [{"member": "coincidence interface of Pnma NiSi(010) with two sheets of graphene", "r²SCAN+rVV10": 0.03, "rev-vdW-DF2": 0.03, "RPBE+D4": 0.06}, {"member": "coincidence interface of Pnma NiSi(010) with Ta-terminated WC-type TaN(0001)", "note": "In r²SCAN, on the faces, the cell without the guest is magnetic, which may be an artefact. The clean NiSi parts more easily within itself, so this isn't where the joint would break, and its own atoms may also gain by staying on the other face.", "r²SCAN": 0.19, "PBEsol": 0.26, "RPBE": 0.26}]}, {"quantity": "change in the ideal work of separation, in eV for each guest, when the interface is parted into two free faces, with the guest on the face of the other material", "methods_and_checks": [{"for": ["coincidence interface of Pnma NiSi(010) with two sheets of graphene"], "about": "r²SCAN+rVV10 relaxations, from a learned potential's search, with the other methods as single points on those structures, scaled to their own lattices. They're at 0 K, with one guest in a small periodic cell. A guest is kept to its named sort of site, in the bulk too, though it may prefer another. In our tests on 6 cases at interfaces, twice the area moved the lowest segregation energy by 0.04 eV on average (8% of the mean size, and at most 0.11 eV), and the change in the work of separation by 0.07 eV on average (8% of the mean size, and at most 0.18 eV). Harder searches on other potentials found a form over 0.05 eV lower, in the bulk or at the interface, in none of 20 random cases, and on the faces in 4 of 20. None of those tests had a compound wire or SiO2. An added guest in a conducting compound has many forms. This sort missed its lab check, of the sign of a guest's effect on adhesion. With the guest in the lowest form that counted on either face, r²SCAN (in some cases r²SCAN+rVV10) had the right sign in 12 of 13 cases where it lowers a measured adhesion, and in 6 of 11 where it raises one (3 of 11 before we found values on oxides' faces unsound, and stopped counting them). With the guest kept on the wire's face those were 9 of 13 and 9 of 11. Most of the measurements are loose, and a bare face can be far more reactive than a real one."}, {"for": ["coincidence interface of Pnma NiSi(010) with Ta-terminated WC-type TaN(0001)"], "about": "r²SCAN relaxations, from a learned potential's search, with the other methods as single points on those structures, scaled to their own lattices. They're at 0 K, with one guest in a small periodic cell. A guest is kept to its named sort of site, in the bulk too, though it may prefer another. In our tests on 6 cases at interfaces, twice the area moved the lowest segregation energy by 0.04 eV on average (8% of the mean size, and at most 0.11 eV), and the change in the work of separation by 0.07 eV on average (8% of the mean size, and at most 0.18 eV). Harder searches on other potentials found a form over 0.05 eV lower, in the bulk or at the interface, in none of 20 random cases, and on the faces in 4 of 20. None of those tests had a compound wire or SiO2. An added guest in a conducting compound has many forms. This sort missed its lab check, of the sign of a guest's effect on adhesion. With the guest in the lowest form that counted on either face, r²SCAN (in some cases r²SCAN+rVV10) had the right sign in 12 of 13 cases where it lowers a measured adhesion, and in 6 of 11 where it raises one (3 of 11 before we found values on oxides' faces unsound, and stopped counting them). With the guest kept on the wire's face those were 9 of 13 and 9 of 11. Most of the measurements are loose, and a bare face can be far more reactive than a real one."}], "members": [{"member": "coincidence interface of Pnma NiSi(010) with two sheets of graphene", "r²SCAN+rVV10": 5.45, "rev-vdW-DF2": 5.19, "RPBE+D4": 5.52}, {"member": "coincidence interface of Pnma NiSi(010) with Ta-terminated WC-type TaN(0001)", "note": "In r²SCAN, on the faces, the cell without the guest is magnetic, which may be an artefact. The clean NiSi parts more easily within itself, so this isn't where the joint would break, and its own atoms may also gain by staying on the other face.", "r²SCAN": -1.71, "PBEsol": -1.62, "RPBE": -1.68}]}]}